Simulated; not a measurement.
{"formula": "KAg2NbBr8", "space_group": "P-1", "property": "electric field gradients and quadrupole couplings", "method": {"name": "r²SCAN+rVV10", "program": "dft", "known_error": "In our tests on 74 crystals, 83 quadrupole couplings of various elements lay typically 10% from the measured ones, and within 25% four times in five, though small ones can be far off."}, "notes": ["The gradients are for atoms at rest. Vzz is the tensor's principal value of largest size. A coupling is the size of eQVzz/h, for the isotope's tabulated quadrupole moment Q (Stone, IAEA, INDC(NDS)-0833, 2021). A site's number counts its element's sites in the structure's order.", "The remaining notes are on the crystal's structure and ground state.", "r²SCAN+rVV10 puts Cu's and Ag's filled d levels too high, so such a compound's gap is typically 1 to 2 eV too narrow, and can close."], "caution": "Some of these results are doubtful; see the notes after them.", "structure": {"cell": {"a": 6.551, "b": 6.899, "c": 8.979, "alpha": 67.17, "beta": 80.88, "gamma": 77.86}, "sites": [["K", "1a", 0, 0, 0], ["Ag", "2i", 0.47, 0.4954, 0.8156], ["Nb", "1g", 0, 0.5, 0.5], ["Br", "2i", 0.0488, 0.5052, 0.7778], ["Br", "2i", 0.1303, 0.8498, 0.3667], ["Br", "2i", 0.3678, 0.2986, 0.4871], ["Br", "2i", 0.4736, 0.8233, 0.9068]], "relaxed_in": "r²SCAN+rVV10", "starting_structure": "a calculated one from the Alexandria database"}, "values": {"sites": {"K": {"Vzz_1e21_V_per_m2": -1.68, "asymmetry": 0.76, "isotope": "39K", "quadrupole_coupling_size_MHz": 2.44, "highest_NQR_line_MHz": 1.34}, "Ag": {"Vzz_1e21_V_per_m2": -6.38, "asymmetry": 0.98}, "Nb": {"Vzz_1e21_V_per_m2": 4.52, "asymmetry": 0.22, "isotope": "93Nb", "quadrupole_coupling_size_MHz": 35.0, "highest_NQR_line_MHz": 5.81}, "Br1": {"Vzz_1e21_V_per_m2": 18.9, "asymmetry": 0.58, "Vzz_axis": "towards a neighbouring Nb", "isotope": "79Br", "quadrupole_coupling_size_MHz": 141, "highest_NQR_line_MHz": 74.4}, "Br2": {"Vzz_1e21_V_per_m2": 14.7, "asymmetry": 0.33, "Vzz_axis": "towards a neighbouring Nb", "isotope": "79Br", "quadrupole_coupling_size_MHz": 109, "highest_NQR_line_MHz": 55.7}, "Br3": {"Vzz_1e21_V_per_m2": -15.7, "asymmetry": 0.81, "Vzz_axis": "at 88° to its shortest bond (to Nb)", "isotope": "79Br", "quadrupole_coupling_size_MHz": 117, "highest_NQR_line_MHz": 64.6}, "Br4": {"Vzz_1e21_V_per_m2": -14.0, "asymmetry": 0.44, "Vzz_axis": "at 88° to its shortest bond (to Ag)", "isotope": "79Br", "quadrupole_coupling_size_MHz": 104, "highest_NQR_line_MHz": 53.8}}}, "ground_state": {"method": "r²SCAN+rVV10", "program": "dft", "energy_above_hull_meV_per_atom": 61, "magnetic_order": "none"}, "notes_on_the_results": {"notes": ["By Löwdin's projections, Br1's p orbital along the axis of Vzz holds 1.68 electrons, and the two across it 1.84 each on average; Br2's p orbital along the axis of Vzz holds 1.67 electrons, and the two across it 1.81 each on average; Br3's p orbital along the axis of Vzz holds 1.83 electrons, and the two across it 1.72 each on average. These counts move charge from anions to cations, so they compare only between sites with like neighbours, and to about 0.03 electron. In our tests an imbalance of under 0.2 electron followed the gradient poorly.", "Where the asymmetry is near 1, Vzz's sign and axis say little."]}, "run_times": {"this_property": ["r²SCAN+rVV10 single point with electric field gradients (12 atoms, 120 k-points): 23 s on 16 vCPUs (Intel Xeon).", "r²SCAN+rVV10 single point (12 atoms, 120 k-points): 21 s on 16 vCPUs (Intel Xeon).", "Together these used 12 vCPU-minutes."]}}